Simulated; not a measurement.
{"formula": "Ti3NbZn2", "space_group": "Cmmm", "property": "plasma frequency and Fermi velocity", "method": {"name": "r²SCAN", "program": "Our DFT code and BoltzTraP2 26.3.1", "known_error": "In our tests on 28 metals, its plasma frequencies missed the measured ones by 13% in the median and were mostly too high, most of all in the magnets Fe and FeSn, at 1.7 and 2.6 times the measured."}, "notes": ["BoltzTraP2 interpolated the bands from 1222 irreducible k-points. The sums over the Fermi surface are at 300 K, without spin–orbit coupling. The plasma frequency is Drude's, unscreened. All electrons are taken to have one mean free path λ, which isn't calculated. Correlations that make electrons heavier are left out.", "These are the figures of the magnetic order that is given, and can change much with that order."], "caution": "The crystal's structure or ground state is in some doubt; see the notes after the results.", "structure": {"cell": {"a": 4.502, "b": 13.545, "c": 6.311}, "sites": [["Ti", "4k", 0, 0, 0.2509], ["Ti", "8n", 0, 0.3328, 0.2476], ["Nb", "4i", 0, 0.1618, 0], ["Zn", "2b", 0.5, 0, 0], ["Zn", "2c", 0.5, 0, 0.5], ["Zn", "4j", 0, 0.1672, 0.5]], "relaxed_in": "r²SCAN", "starting_structure": "a calculated one from the Alexandria database"}, "values": {"plasma_frequency_eV": 2.25, "rms_fermi_velocity_1e5_m_per_s": 1.8, "resistivity_times_mean_free_path_1e-16_ohm_m2": 18.9, "lowest_plasma_frequency_eV": 2.12, "highest_plasma_frequency_eV": 2.4, "resistivity_times_mean_free_path_along_best_axis_1e-16_ohm_m2": 16.8, "resistivity_times_mean_free_path_along_worst_axis_1e-16_ohm_m2": 20.9, "spin_polarisation_of_current_percent": 3}, "ground_state": {"method": "r²SCAN", "program": "our DFT code", "energy_above_hull_meV_per_atom": 47, "magnetic_order": "ferrimagnetic", "kind_of_order_is_decided_in_this_method": false}, "repeats": [{"of": "a sum over the Fermi surface", "report": ["Fermi surface at 300 K, on the structure that our DFT code relaxed, by BoltzTraP2 on VASP's bands in r²SCAN without spin–orbit coupling.", "The plasma frequency is 2.43 eV along a, 2.25 along b and 2.15 along c, with a root mean square of 2.28. The root-mean-square velocity is 1.83 × 10⁵ m/s.", "With one mean free path for all electrons, the resistivity times that path is 16.6 × 10⁻¹⁶ Ω m² along a, 19.3 along b and 20.7 along c, with a harmonic mean of 18.7.", "The mean plasma frequency is 1.64 eV for the majority spin and 1.59 eV for the minority spin, which add in squares. In this sum the two have 0.48 and 0.47 states per eV and atom, with root-mean-square velocities of 1.85 and 1.81 × 10⁵ m/s. With one relaxation time, the current's spin polarisation is 3%, in favour of the majority spin.", "Each run chooses its own uniform k-mesh, which here has 24,000 points, so part of any difference from another run may be the mesh's."], "run_times": {"this_calculation": ["BoltzTraP2, band interpolation and Boltzmann transport, 4 runs (12 atoms): from 5 s (18 bands, 192 irreducible k-points) to 13 s (18 bands, 1,222 irreducible k-points) on 4 vCPUs (AMD EPYC), summing to 30 s.", "BoltzTraP2, band interpolation and Boltzmann transport (12 atoms, 18 bands, 3,381 irreducible k-points): 46 s on 32 vCPUs (AMD EPYC)."]}}], "notes_on_the_results": {"notes": ["The plasma frequency is 2.40 eV along a, 2.22 along b and 2.12 along c, with a root mean square of 2.25.", "The resistivity times λ is 16.8 × 10⁻¹⁶ Ω m² along a, 19.6 along b and 20.9 along c, with a harmonic mean of 18.9.", "The mean plasma frequency is 1.61 eV for the majority spin and 1.57 eV for the minority spin, which add in squares. In these sums the two spins have 0.49 and 0.47 states per eV and atom, with root-mean-square velocities of 1.81 and 1.79 × 10⁵ m/s. With one relaxation time, the current's spin polarisation is 3%, in favour of the majority spin.", "The remaining notes are on the crystal's structure and ground state.", "The magnetic order is undecided, since the lowest states are too close to rank with confidence. DFT often gives a metal weak moments that the real one lacks, so this one's may not be real."]}, "run_times": {"this_property": ["Our DFT code, r²SCAN single point with band energies, 8 runs (12 atoms, 480 k-points, spin-polarised): from 26 s (bands at 80 k-points) to 2.4 min (bands at 611 k-points) on 16 vCPUs, summing to 7.3 min.", "BoltzTraP2, band interpolation and Boltzmann transport, 4 runs (12 atoms): from 6 s (17 bands, 80 irreducible k-points) to 14 s (18 bands, 1,222 irreducible k-points) on 4 vCPUs (AMD EPYC), summing to 34 s.", "Together these used 2.0 vCPU-hours."]}}